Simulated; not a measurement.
{"formula": "Ca2GeB2O7", "space_group": "P-42_1m", "property": "surface energy and band edges", "of": {"face": "(1 0 1)", "termination": "O (out of BO3), with Ca at 0.87 Å, BO2 (out of BO3) at 1.15 Å and GeO at 1.51 Å beneath it as cut"}, "method": {"name": "r²SCAN on a slab, with HSE06 for the band edges that are marked so", "program": "dft", "known_error": "In our tests on ten faces, ionisation energies were on average 0.4 eV off in HSE06 and 0.8 in r²SCAN, and up to 1.1 and 1.7 too low (MgO), and seven faces' affinities 0.3 and 0.4 eV off on average, and up to 0.9 and 1.2; the surface energy is untested."}, "notes": ["The band edges are the crystal's own, and leave out the face's states in the gap.", "The cut isn't flat, but goes round some atoms.", "The cut breaks 22.2 Ca–O (2.36 to 2.52 Å) and 3.2 Ge–O (1.75 Å) bonds per nm², for the two new faces together.", "The slab is bare and stoichiometric. A learned potential (PET-OMat) chose its cut and starting positions, from which r²SCAN relaxed it, with its middle held. A reconstruction may have been missed.", "The remaining notes are on the crystal's structure and ground state.", "The gap in r²SCAN is typically 20 to 30% too narrow, by our tests."], "caution": "Some of these results are doubtful; see the notes after them.", "values": {"surface_energy_J_per_m2": 1.41, "ionisation_energy_eV": 6.83, "electron_affinity_eV": 1.55, "ionisation_energy_hse06_eV": 7.6, "electron_affinity_hse06_eV": 1.15, "gap_at_face_eV": 4.32, "filled_surface_states_above_valence_top_eV": 0.2, "empty_surface_states_below_conduction_bottom_eV": 0.75, "tensile_surface_stress_averaged_over_directions_N_per_m": 0.6, "outer_atoms_move_out_from_slab_middle_A": {"O": -0.23}}, "structure": {"cell": {"a": 7.247, "c": 4.814}, "sites": [["Ca", "4e", 0.1595, 0.6595, 0.4907], ["Ge", "2a", 0, 0, 0], ["B", "4e", 0.3687, 0.8687, 0.0459], ["O", "2c", 0, 0.5, 0.838], ["O", "4e", 0.355, 0.855, 0.76], ["O", "8f", 0.0792, 0.1851, 0.7978]], "relaxed_in": "r²SCAN", "starting_structure": "a guess, made by putting other elements into another crystal's structure, and relaxing or resizing it with learned potentials", "slab": {"atoms": 120, "thickness_A": 20.0, "surface_cell": {"a": 7.25, "b": 8.7, "gamma": 90.0}}}, "ground_state": {"method": "r²SCAN", "program": "dft", "energy_above_hull_meV_per_atom": 0, "magnetic_order": "none"}, "notes_on_the_results": {"notes": ["Relaxing moves O atoms by up to 1.6 Å, so the values are of a face that has rearranged, and may no longer end as it was cut."]}, "run_times": {"this_property": ["The learned potential PET-OMat, first guess at the structure, which DFT may not use (24 atoms): 8 s on 4 vCPUs (Intel Xeon).", "The learned potential PET-OMat, screening and relaxations of candidate slabs, 4 runs (at most 128 atoms): from 2.3 min (1 face) to 14 min (12 faces) on 16 vCPUs, summing to 22 min.", "r²SCAN relaxation in a fixed cell, 8 runs (cell with vacuum): from 31 s (48 atoms, 12 k-points, 6 steps) to 96 s (120 atoms, 6 k-points, 9 steps) on 16 vCPUs, summing to 7.6 min.", "r²SCAN single point, 14 runs: from 10 s (72 atoms, 4 k-points, cell with vacuum) to 3.8 min (120 atoms, 49 k-points, cell with vacuum) on 16 vCPUs, summing to 12 min.", "r²SCAN single point, 5 runs: from 13 s (24 atoms, 54 k-points) to 54 s (24 atoms, 63 k-points) on 4 vCPUs, summing to 2.2 min.", "r²SCAN single point with band energies, 4 runs (cell with vacuum): from 47 s (72 atoms, 15 k-points, bands at 22 k-points) to 3.4 min (144 atoms, 6 k-points, bands at 14 k-points) on 16 vCPUs (AMD EPYC), summing to 8.0 min.", "r²SCAN single point with band energies, 2 runs (24 atoms, bands at 1 k-point): 9 s (45 k-points) and 10 s (36 k-points) on 4 vCPUs (AMD EPYC).", "HSE06 single point with band energies (24 atoms, 36 k-points, bands at 1 k-point): 21 s on 16 vCPUs (AMD EPYC).", "HSE06 single point, 4 runs (cell with vacuum): from 53 s (48 atoms, 6 k-points) to 65 s (96 atoms, 2 k-points) on 16 vCPUs (AMD EPYC), summing to 3.9 min.", "Together these used 15 vCPU-hours.", "These runs were for 5 cuts of its faces together."]}}